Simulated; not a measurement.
{"material": "amorphous SiO₂/largely crystalline HfO₂ with an oxide layer of 75% Nb and 25% Lu", "family": "dipole layers between amorphous silica and largely crystalline hafnia", "design": {"dopant": "Lu", "codopant": "Nb", "share": 75}, "added_cations_1e14_per_cm2": {"Lu": 1.81, "Nb": 5.44}, "method": "Learned potentials made this structure. NEP89 quenched the two films, and PET-MAD relaxed them, and then, with every mass set to 25 u, melted the middle of the stack at 5000 K, held it at 3200 K for 4.5 ps, cooled it to 1400 K in 9 ps and then to 100 K, and relaxed it. r²SCAN at 500 eV (PAW, Γ point, dipole correction) then relaxed it for up to 12 steps, towards 0.12 eV/Å. Atoms tagged 0 stayed where the potentials put them, and those tagged 2 moved as one body. The undoped stacks' and crystalline oxides' values were calculated beforehand in the DFT code, with the same PAW files. A threshold shift is the vacuum step of a blank, which is the same stack with a layer of HfO₂, less this stack's.", "check_against_measurements": "This method missed its check: for six elements, differences between mean shifts were 0.32 V off, where 0.25 was allowed and predicting no change gives 0.44. That supports a large change's direction, and not its size. The other quantities are unchecked. No measured shift was compared for Lu. No measured shift was compared for Nb.", "limits": "There is no silicon channel, gate metal or fixed charge, and the layer was put at the interface by hand. The potentials have no explicit long-range electrostatics. PET-MAD's energies favour large dipoles more than r²SCAN's do, so it probably exaggerates differences between layers. The slab's free faces can set its gap. The melt's height is fixed by an assumed volume for each oxide, which the added thickness mostly repeats.", "note": "This is one small glass. Its step scatters from glass to glass by 0.6 to 1.2 V, depending on the layer, so only the mean of many is a prediction. A state's shares are as the DFT code divides it among the atoms, and another division would give other shares.", "zero_of_the_shifts": "The blank only adds HfO₂ to HfO₂, which should shift nothing, yet its vacuum step lies 0.26 ± 0.05 V from that of the stack with no layer, for an unknown cause. So the zero of these shifts is unsure by about that much, and those from the blank were mostly more negative than the measured ones. This layer's mean shift is negative from the blank and positive from the stack with no layer, so the calculation doesn't show which way it moves a threshold.", "threshold_shift_of_all_cells_V": {"mean": -0.07, "standard_error": 0.066, "cells": 128, "mean_from_the_stack_with_no_layer": 0.194}, "r2SCAN": {"vacuum_step_hafnia_less_silica_eV": -0.589, "slab_gap_eV": 2.712, "highest_filled_state_shares": {"O": 0.95, "Si": 0.0, "Hf": 0.05, "Nb": 0.0, "Lu": 0.0}, "lowest_empty_state_shares": {"O": 0.34, "Si": 0.01, "Hf": 0.02, "Nb": 0.63, "Lu": 0.01}, "threshold_shift_V": 0.041, "largest_force_left_eV_per_angstrom": 0.136, "dopants": {"Lu": {"effective_coordination_number": 4.67, "oxygen_bond_angstrom": 2.17, "share_of_its_oxygens_on_Si": 0.25, "share_of_its_oxygens_on_Hf": 0.62}, "Nb": {"effective_coordination_number": 5.07, "oxygen_bond_angstrom": 1.955, "share_of_its_oxygens_on_Si": 0.12, "share_of_its_oxygens_on_Hf": 0.67}}, "Si_O_Si_bridges": 43, "oxygens_on_one_Si": 10, "O_O_bonds": 0}, "structure_from_the_learned_potentials": {"cell_angstrom": [10.5, 10.5, 30.0], "elements": "O O Si Si O O O O O Si O O O Si Si Si O O Si O Si O O Si O Si O Si O O O O O O O Si Si O Si O Si Si Si O O O Si Si O Si O O O O Si O O Si O O O O O O Si O O O O O Si O Hf O O O O Hf Hf Hf O O O O O Hf O Hf O Hf O O O O Hf Hf O O Hf O O O Hf Hf Hf O O O O Hf O O Hf O O Hf Hf O O O O O O O O Hf O Hf O O O O Hf O O O Hf Hf O Hf O O Hf O O Nb O O Nb Nb Nb O O O O O O O Nb O Nb O Lu O Lu O O O O O", "tags": "01011100010100111110101100111011011000000010000101000001101110110101001122121222111121212111222212121112122211222112112212211112111212212221121211111111111111111111111111", "positions_angstrom": [[4.548, 9.423, 6.451], [9.846, 3.569, 9.498], [1.286, 8.733, 9.06], [0.577, 2.6, 9.871], [6.174, 3.45, 12.71], [2.808, 1.105, 10.809], [8.358, 1.677, 8.621], [8.595, 7.397, 7.914], [8.01, 4.345, 7.726], [5.252, 6.604, 10.206], [7.079, 8.586, 5.961], [0.282, 1.555, 11.069], [4.397, 6.359, 8.838], [4.321, 5.8, 7.341], [5.618, 0.136, 11.252], [4.828, 2.679, 12.294], [8.846, 8.711, 10.104], [8.252, 4.943, 12.453], [8.991, 6.297, 11.915], [0.946, 1.65, 8.603], [9.391, 7.378, 9.308], [2.76, 8.645, 8.372], [6.004, 1.017, 9.925], [7.799, 0.145, 15.716], [8.089, 6.135, 5.735], [7.242, 4.876, 6.382], [7.001, 9.868, 11.603], [3.258, 2.43, 9.968], [5.235, 1.133, 12.448], [6.336, 0.711, 5.479], [4.408, 9.537, 11.256], [4.206, 6.992, 11.369], [6.229, 2.314, 7.518], [5.993, 5.881, 13.459], [3.458, 2.213, 16.021], [0.662, 1.818, 6.992], [0.393, 9.435, 6.385], [3.767, 2.085, 8.453], [6.037, 2.273, 5.921], [2.039, 2.406, 6.416], [8.977, 3.139, 8.19], [6.831, 1.205, 8.519], [1.427, 0.402, 11.368], [0.237, 0.528, 6.086], [6.647, 10.227, 7.898], [4.456, 2.57, 5.78], [3.451, 2.866, 7.035], [7.49, 8.495, 10.955], [1.895, 8.942, 5.943], [4.037, 8.319, 12.295], [9.952, 2.892, 6.907], [6.951, 3.549, 5.409], [3.434, 4.455, 7.318], [9.718, 8.455, 5.792], [8.378, 7.651, 6.327], [4.476, 3.103, 10.767], [1.962, 3.434, 10.058], [3.227, 8.516, 6.798], [6.304, 5.686, 18.791], [10.364, 6.66, 12.574], [3.557, 3.06, 13.173], [3.613, 6.975, 6.471], [6.472, 1.039, 15.686], [6.343, 7.81, 10.019], [6.135, 9.835, 6.4], [8.972, 6.163, 10.291], [0.512, 7.299, 9.236], [7.844, 7.507, 12.227], [0.296, 9.447, 7.998], [5.799, 5.492, 6.775], [6.63, 4.914, 12.3], [1.296, 9.539, 10.47], [1.496, 0.176, 23.061], [5.331, 8.93, 22.582], [8.893, 5.311, 19.374], [0.128, 0.18, 24.534], [1.312, 1.757, 18.832], [9.333, 1.926, 24.162], [1.495, 7.176, 23.06], [9.333, 8.925, 24.164], [6.393, 7.081, 20.999], [5.758, 3.85, 17.186], [4.079, 7.385, 20.072], [5.746, 6.925, 16.06], [5.376, 7.179, 24.54], [7.743, 7.175, 19.478], [8.188, 0.176, 24.59], [5.085, 5.365, 20.478], [2.608, 1.926, 22.778], [7.509, 3.826, 18.642], [6.444, 3.773, 20.658], [0.826, 2.387, 14.881], [0.128, 7.179, 24.535], [8.188, 3.677, 24.588], [4.08, 8.925, 24.165], [6.744, 7.176, 23.066], [3.865, 3.627, 20.749], [0.081, 5.432, 22.577], [0.531, 0.386, 14.789], [7.856, 1.927, 22.778], [1.315, 4.954, 14.373], [9.543, 10.426, 19.85], [5.105, 1.812, 16.942], [1.496, 3.676, 23.061], [5.202, 9.045, 20.514], [8.187, 7.176, 24.591], [5.376, 0.178, 24.539], [7.857, 5.427, 22.777], [1.205, 0.169, 21.031], [5.041, 1.919, 20.42], [7.858, 8.926, 22.778], [5.376, 3.678, 24.54], [4.08, 5.426, 24.166], [0.504, 7.444, 18.418], [1.18, 3.362, 20.869], [4.081, 1.925, 24.167], [7.776, 0.343, 19.146], [1.595, 7.383, 20.91], [0.081, 8.931, 22.578], [5.33, 5.431, 22.583], [1.356, 5.396, 19.229], [0.128, 3.678, 24.533], [2.935, 3.677, 24.588], [8.549, 7.362, 17.595], [6.573, 0.322, 20.918], [0.015, 1.727, 20.437], [6.367, 1.849, 18.71], [6.745, 0.175, 23.067], [3.771, 4.919, 15.729], [8.763, 2.343, 19.466], [9.15, 7.843, 20.545], [2.936, 0.176, 24.589], [2.351, 3.55, 19.297], [0.081, 1.931, 22.576], [2.609, 8.927, 22.774], [10.4, 6.296, 16.059], [9.332, 5.426, 24.163], [6.744, 3.677, 23.066], [5.329, 1.932, 22.582], [2.602, 3.466, 14.78], [3.317, 7.074, 17.362], [2.935, 7.176, 24.588], [0.329, 8.858, 20.434], [2.608, 5.427, 22.776], [4.074, 0.139, 20.3], [10.273, 5.608, 18.039], [1.538, 0.102, 16.538], [7.578, 9.04, 15.197], [2.412, 7.058, 19.009], [9.152, 7.786, 15.899], [6.442, 7.416, 14.42], [0.778, 4.153, 17.254], [8.706, 4.324, 17.078], [9.066, 0.717, 14.878], [6.712, 8.974, 19.132], [4.245, 10.476, 17.421], [5.233, 8.458, 13.456], [8.252, 6.649, 14.74], [4.735, 5.582, 17.077], [3.76, 5.147, 18.797], [2.551, 0.292, 18.083], [3.782, 2.148, 18.672], [10.128, 4.096, 15.441], [2.692, 8.149, 13.107], [1.217, 7.045, 14.034], [1.291, 0.144, 12.956], [2.096, 9.187, 18.958], [0.036, 8.762, 15.018], [6.118, 5.359, 10.825], [8.283, 10.433, 17.249]]}, "structure_after_r2SCAN": {"cell_angstrom": [10.5, 10.5, 30.0], "elements": "O O Si Si O O O O O Si O O O Si Si Si O O Si O Si O O Si O Si O Si O O O O O O O Si Si O Si O Si Si Si O O O Si Si O Si O O O O Si O O Si O O O O O O Si O O O O O Si O Hf O O O O Hf Hf Hf O O O O O Hf O Hf O Hf O O O O Hf Hf O O Hf O O O Hf Hf Hf O O O O Hf O O Hf O O Hf Hf O O O O O O O O Hf O Hf O O O O Hf O O O Hf Hf O Hf O O Hf O O Nb O O Nb Nb Nb O O O O O O O Nb O Nb O Lu O Lu O O O O O", "tags": "01011100010100111110101100111011011000000010000101000001101110110101001122121222111121212111222212121112122211222112112212211112111212212221121211111111111111111111111111", "positions_angstrom": [[4.548, 9.423, 6.451], [9.848, 3.563, 9.496], [1.286, 8.733, 9.06], [0.589, 2.605, 9.869], [6.316, 3.372, 12.593], [2.845, 1.094, 10.759], [8.358, 1.677, 8.621], [8.595, 7.397, 7.914], [8.01, 4.345, 7.726], [5.293, 6.583, 10.19], [7.079, 8.586, 5.961], [0.316, 1.554, 11.065], [4.397, 6.359, 8.838], [4.321, 5.8, 7.341], [5.644, 0.156, 11.227], [4.873, 2.678, 12.358], [8.876, 8.708, 10.094], [8.353, 4.932, 12.42], [9.03, 6.313, 11.864], [0.946, 1.65, 8.603], [9.399, 7.375, 9.296], [2.76, 8.645, 8.372], [6.006, 1.069, 9.917], [8.032, 0.13, 15.498], [8.089, 6.135, 5.735], [7.242, 4.876, 6.382], [7.044, 9.896, 11.544], [3.275, 2.449, 9.977], [5.234, 1.112, 12.444], [6.336, 0.711, 5.479], [4.47, 9.531, 11.175], [4.27, 6.976, 11.365], [6.229, 2.314, 7.518], [6.118, 5.815, 13.42], [3.59, 2.325, 16.192], [0.662, 1.818, 6.992], [0.393, 9.435, 6.385], [3.767, 2.085, 8.453], [6.037, 2.273, 5.921], [2.039, 2.406, 6.416], [8.977, 3.139, 8.19], [6.831, 1.205, 8.519], [1.476, 0.406, 11.328], [0.237, 0.528, 6.086], [6.647, 10.227, 7.898], [4.456, 2.57, 5.78], [3.451, 2.866, 7.035], [7.503, 8.508, 10.916], [1.895, 8.942, 5.943], [4.148, 8.337, 12.252], [9.952, 2.892, 6.907], [6.951, 3.549, 5.409], [3.434, 4.455, 7.318], [9.718, 8.455, 5.792], [8.378, 7.651, 6.327], [4.432, 3.129, 10.852], [1.97, 3.441, 10.043], [3.227, 8.516, 6.798], [6.709, 5.652, 18.645], [10.403, 6.727, 12.473], [3.774, 3.094, 13.422], [3.613, 6.975, 6.471], [6.754, 1.06, 15.641], [6.375, 7.797, 9.98], [6.135, 9.835, 6.4], [8.966, 6.149, 10.248], [0.512, 7.299, 9.236], [7.852, 7.497, 12.184], [0.296, 9.447, 7.998], [5.799, 5.492, 6.775], [6.718, 4.865, 12.24], [1.298, 9.538, 10.458], [1.972, 0.106, 22.926], [5.807, 8.86, 22.447], [9.338, 5.212, 19.115], [0.604, 0.11, 24.399], [1.727, 1.797, 18.694], [9.809, 1.855, 24.027], [1.971, 7.106, 22.925], [9.809, 8.854, 24.029], [6.881, 6.997, 20.873], [6.109, 3.816, 17.092], [4.506, 7.282, 20.031], [6.114, 6.959, 15.98], [5.852, 7.109, 24.405], [8.234, 7.052, 19.361], [8.664, 0.105, 24.455], [5.546, 5.311, 20.369], [3.084, 1.856, 22.643], [7.931, 3.757, 18.446], [6.924, 3.699, 20.46], [0.938, 2.485, 14.707], [0.605, 7.108, 24.4], [8.664, 3.606, 24.454], [4.556, 8.854, 24.03], [7.221, 7.106, 22.932], [4.371, 3.552, 20.697], [0.557, 5.362, 22.442], [0.717, 0.494, 14.703], [8.332, 1.856, 22.643], [1.518, 5.031, 14.062], [10.032, 10.366, 19.548], [5.371, 1.862, 16.865], [1.972, 3.606, 22.926], [5.659, 8.91, 20.377], [8.663, 7.105, 24.456], [5.852, 0.108, 24.404], [8.333, 5.357, 22.642], [1.616, 0.147, 20.889], [5.564, 1.814, 20.307], [8.335, 8.855, 22.643], [5.853, 3.608, 24.406], [4.556, 5.355, 24.032], [0.986, 7.319, 18.2], [1.621, 3.315, 20.772], [4.557, 1.854, 24.032], [8.201, 0.214, 18.935], [2.017, 7.274, 20.718], [0.557, 8.86, 22.443], [5.806, 5.36, 22.448], [1.745, 5.175, 18.838], [0.604, 3.607, 24.398], [3.411, 3.607, 24.454], [9.003, 7.255, 17.486], [7.134, 0.257, 20.746], [0.429, 1.695, 20.283], [6.802, 1.713, 18.508], [7.221, 0.105, 22.932], [4.047, 5.005, 15.753], [9.186, 2.247, 19.24], [9.63, 7.806, 20.383], [3.412, 0.105, 24.454], [2.876, 3.466, 19.288], [0.557, 1.861, 22.441], [3.085, 8.856, 22.639], [10.623, 6.457, 15.783], [9.808, 5.356, 24.028], [7.22, 3.606, 22.932], [5.805, 1.861, 22.448], [2.677, 3.617, 14.961], [3.866, 7.139, 17.39], [3.411, 7.106, 24.453], [0.782, 8.852, 20.294], [3.084, 5.356, 22.641], [4.601, 0.038, 20.264], [10.659, 5.578, 17.656], [1.778, 0.129, 16.391], [7.746, 9.1, 14.853], [2.778, 6.891, 18.928], [9.288, 7.998, 15.808], [6.651, 7.407, 14.265], [1.123, 4.307, 16.611], [9.052, 4.288, 16.807], [9.249, 0.814, 14.694], [7.176, 8.864, 18.991], [4.531, 10.453, 17.222], [5.378, 8.44, 13.356], [8.466, 6.735, 14.644], [5.126, 5.645, 17.029], [4.152, 5.114, 18.762], [2.862, 0.262, 17.894], [4.245, 2.03, 18.678], [10.182, 4.271, 14.943], [2.81, 8.259, 13.069], [1.317, 7.122, 13.914], [1.442, 0.153, 12.908], [2.464, 9.167, 18.816], [0.2, 8.876, 14.931], [6.185, 5.334, 10.775], [8.66, 10.065, 16.923]]}, "run_times": ["melt and quench of 2 cells with the learned potential PET-MAD, 64 runs (170 atoms): 2,197 to 5,024 s each on 4 vCPUs (AMD EPYC, Intel Xeon).", "r²SCAN relaxation, 128 runs (170 atoms): 110 to 1,292 s each on 16 vCPUs (AMD EPYC, Intel Xeon).", "HSE06 single point, 4 runs (170 atoms): 473 to 808 s each on 16 vCPUs (AMD EPYC, Intel Xeon)."]}